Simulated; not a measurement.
{"formula": "Mg5Ag6Ga", "space_group": "Immm", "property": "Bader charges", "method": {"name": "r²SCAN, with Bader's analysis of the density", "program": "our DFT code", "known_error": "In our tests on over 100 crystals, our DFT code's and VASP's mean charges of an element differed by 0.01 e in the median, and by about 0.3 e at most, in perchlorates, where our DFT code's match a calculation with all the electrons."}, "notes": ["Sites are numbered by element in the order of the structure's list, and are given only where an element's atoms differ by 0.05 e or more.", "A Bader charge is not an oxidation state: in a salt it's usually smaller, and in an alloy it also counts how the atoms share the space.", "Our own script averages the atoms' charges, and gives any maximum of the density on a bond between two like atoms of a non-metal or metalloid to those atoms.", "Electrons between the atoms, as in an electride, count as an atom's unless the density has a maximum there."], "structure": {"cell": {"a": 4.61, "b": 6.666, "c": 13.811}, "sites": [["Mg", "2a", 0, 0, 0], ["Mg", "4i", 0, 0, 0.328], ["Mg", "4j", 0.5, 0, 0.1649], ["Ag", "4h", 0, 0.2377, 0.5], ["Ag", "8l", 0, 0.2566, 0.1629], ["Ga", "2d", 0.5, 0, 0.5]], "relaxed_in": "r²SCAN", "starting_structure": "a calculated one from the Alexandria database"}, "values": {"mean_charges_e": {"Mg": 1.56, "Ag": -1.31, "Ga": 0.04}, "charges_of_unlike_sites_e": {"Ag1": -1.12, "Ag2": -1.4}, "mean_basin_volumes_Å3": {"Mg": 6.2, "Ag": 27.3, "Ga": 17.1}}, "ground_state": {"method": "r²SCAN", "program": "our DFT code", "energy_above_hull_meV_per_atom": 3, "magnetic_order": "none"}, "run_times": {"this_property": ["Our DFT code, r²SCAN single point with Bader charges (12 atoms, 432 k-points): 12 s on 16 vCPUs (AMD EPYC)."]}}